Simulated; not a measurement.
{"title": "A matched pair for the selective deposition of Mo: Mo(MeCp)(CO)₂(NO), with no inhibitor, on Mo(110) and on SiO₂", "precursor": "Mo(MeCp)(CO)₂(NO) [dicarbonyl(methylcyclopentadienyl)(nitrosyl)molybdenum]", "co-reactant": "H₂ [hydrogen]", "series": ["Selective deposition: Mo(MeCp)(CO)₂(NO) [dicarbonyl(methylcyclopentadienyl)(nitrosyl)molybdenum], with no inhibitor, on two surfaces. The first is each member in turn, and the second is amorphous SiO₂ with 4.1 OH per nm²", "Selective deposition: each precursor, with no inhibitor, on two surfaces. The first is bare Mo(110), and the second is amorphous SiO₂ with 4.1 OH per nm²", "Selective deposition: Mo(MeCp)(CO)₂(NO) [dicarbonyl(methylcyclopentadienyl)(nitrosyl)molybdenum], with no inhibitor, on two surfaces. The first is bare Mo(110), and the second is each member in turn"], "method": "Plane-wave PAW DFT, on periodic slabs. Learned potentials quenched any glass and proposed the poses and paths, and r²SCAN+rVV10 refined the lowest, so it gives the structures, bond lengths and charges. The other functionals' energies are single points on those structures, with hybrids only where the slab has a gap. A lower pose or path may exist, and only a few sorts of first reaction were searched.", "known_errors": "Such calculations failed our test of whether they predict a measured selectivity. A kinetic rule, which we fixed beforehand, turned their energies into a call of growth on one surface, on the other, or with no selectivity. It was right for 22 of 50 published cases (44%), where always saying “no selectivity” is right for 25. Of the 25 selective cases it got 6 and had 3 backwards, and it called 9 of the other 25 selective. Where all the functionals agreed it was right for 19 of 38. On 24 further cases it got 11, as does that same guess. This tests the slabs, the energies and that rule together, and says nothing of any one energy's accuracy. The simpler comparisons of rates that are given here weren't tested themselves, and neither they nor the methods' agreement should be read as a forecast of whether or where a film grows. Each surface is one small, ideal patch, which is taken to stay as it is. A rate is that of the most reactive site that was found, however scarce, so a face with few such sites can seem as reactive as one with many. Steps, grain boundaries, dirt, later reactions, the precursor's decomposition in the gas and the growth of nuclei are left out, so a ratio of first steps' rates isn't a film's selectivity. This method's transition states missed our check against measurements: r²SCAN+rVV10 put 18 of 19, mostly of small molecules on silicon and metals, lower against the gas than experiments do, and was off by 0.38 eV on average (76% of their mean size, or 3.7 decades in a rate at 250 °C), and rev-vdW-DF2 by 0.30 eV (59%). A second check judged r²SCAN+rVV10's mean errors by pass marks that we fixed beforehand. Its measurements are mostly of small molecules, and its desorptions mostly of weakly bound ones, near 200 K. The 55 free-energy barriers to desorption from metals were 22% off, mostly too high, which passes, but is no better than guessing one value for all (rev-vdW-DF2 was 30% off, mostly too low, and misses). Without Au and Ag r²SCAN+rVV10's error is 32%, which would miss. The 31 on bare oxides and graphite were 18% off, which passes (rev-vdW-DF2 was 29% off, and misses). The 20 prefactors of desorption were 1.5 decades off, mostly too high, which only just passes, but is no better than guessing one value for all. The 16 free-energy barriers to a first reaction on metals were 26% off, mostly too low, which misses (rev-vdW-DF2 was 26% off, mostly too low, and misses). The 14 free-energy barriers to a layer's decomposition on metals were 51% off, mostly too high, which misses, and is no better than guessing one value for all (rev-vdW-DF2 was 50% off, and misses). The worst was four times too high, in a perfect layer that left its fragments no free site, and 3 more layers gave no value. The 10 chances that a precursor reacts at a collision were 4.2 decades off, too high in 8, which misses, and is no better than guessing one value for all (rev-vdW-DF2 was 4.0 decades off, too high in 8, and misses). About half of those references are our estimates from the dose that saturates a face, whereas the calculation is for its best site. The 12 chances that H₂ or CH₄ reacts at a collision with a metal were 1.6 decades off, too high in 12, which passes (rev-vdW-DF2 was 1.0 decades off, too high in 10, and passes). The 43 full layers' densities were 27% off, which misses. On metals the outcome was right for 42 of 43 molecules that react on heating, and 18 of 27 that leave whole, which misses. Another 5 of its slowest cases hadn't ended. No rate was checked for a precursor of Mo, Ru or Hf, on a native oxide, or for any precursor on a layer. The SiO₂ slab isn't in its lowest form. The values here count from the slab as it was prepared, unless they say otherwise.", "definitions": "Energies are electronic ones, in eV, with no zero-point term. A binding energy, a top and a reaction energy count from the surface and the molecule apart, and are negative where they lie lower. A reaction's top is its highest saddle, or what stands in for one, and its products may lie higher still. Its barrier is that top above the whole molecule's bound state, as it's given. No barrier was searched between that state and the gas or a path's start, so the desorption barrier is taken as the binding's size. A reaction's values are those of the site where its path was followed, and its product may lie lower at another. A table of the fastest reaction's rates takes each method's own fastest at each temperature. A star marks what is bound to the surface, and ·H a molecule or ligand that has taken up a hydrogen.", "rates": {"about": "Rates are by transition-state theory, from each named method's energies on r²SCAN+rVV10's structures, with a value for each temperature. The spread is the range of the methods' logarithms. rev-vdW-DF2 and optB88-vdW are close kin, so their agreement shows little. Gases are ideal, with their translation, rigid rotation, symmetry number and spin. Calculated vibrations are r²SCAN+rVV10's harmonic ones, of the whole molecule and of the surface's light atoms that it engages. A small imaginary one counts as real, and any under 50 cm⁻¹ is raised to that. Estimated vibrations come from a rule of ours, which turns a gas's rigid motions into soft vibrations and is fitted to calculated ones, so their prefactors are only typical ones. On 919 calculated states, most of them outside that fit, it misses the free energy's thermal part by 12% on average (about 13-fold in a rate at 280 °C), and by far more with bulky ligands, so it's shifted to match a like calculated state where there is one. Where H₂ meets a precursor's fragment, the estimate for a top or an added product is instead the median of the like calculated ones, which misses those by 7% on average. Every site is taken to cover 0.2 nm², to match the calculated one, to ignore its neighbours and to trap each molecule that strikes it while it's empty. Desorption follows from that by detailed balance. “At once” marks a constant over kT/h, about 10¹³ s⁻¹, where this theory fails and no spread is given. A reaction's rate is how fast an unreacted site is converted for good, if that were its only reaction. A product can fall back until its by-product leaves, or until a further step uses it up, which is assumed to take a second. Only the time that a site spends unreacted is counted, so a rate can exceed that step's. An H atom that splits off an arriving molecule on a metal is assumed not to return. The rate includes the wait for a molecule, so it can't exceed the collisions, and methods that all reach that limit may still differ on the barrier. Tunnelling, other conformers and a weakly bound molecule's free gliding are left out, so the spread isn't the whole error. These are single steps on an ideal face, and not rates of growth.", "celsius": [150, 250, 350], "pressures_Pa": {"precursor": 10, "co-reactant": 100}}, "surfaces": {"Mo(110)": {"is": "bare Mo(110)", "work_function_eV": {"r²SCAN+rVV10": 4.74}}, "SiO₂": {"is": "amorphous SiO₂ with 4.1 OH per nm²", "note": "This is one patch of 1.5 nm² of one glass, whose sites differ from each other and from other patches'. It has strained small rings, and hollows about 5 Å deep.", "slab's_band_edges_from_the_vacuum_eV": {"r²SCAN+rVV10": {"highest_filled": -8.15, "lowest_empty": -1.93}, "HSE06-D3(BJ)": {"highest_filled": -9.09, "lowest_empty": -1.75}}}}, "precursor_on_the_clean_surfaces": {"Mo(110)": {"cell": "1.12 nm², 64 atoms before the gas, 3×3 k-points and 540 eV", "doubts": ["Some of these results are doubtful; see the notes after them."], "whole_molecule": {"held_by": "3 bonds between its N and the face's Mo, 3 bonds between its Mo and the face's Mo, 6 bonds between its C and the face's Mo and 5 bonds between its O and the face's Mo", "shortest_distances_Å": {"its N to the face's Mo": 2.09, "its Mo to the face's Mo": 2.8, "its C to the face's Mo": 2.18}, "its_most_stretched_bond": "N–O, by 24%", "bader_charge_of_the_bound_molecule_e": -2.99, "binding_energy_eV": {"r²SCAN+rVV10": -6.82, "rev-vdW-DF2": -6.15, "optB88-vdW": -5.97, "spread": "0.85 eV (12%)"}, "vibrations": "calculated", "desorption": {"log10_prefactor_per_second_at_250_C": 21.5, "log10_rate_constant_per_second": {"r²SCAN+rVV10": [-60.1, -44.5, -33.9], "rev-vdW-DF2": [-52.1, -38.0, -28.5], "optB88-vdW": [-50.0, -36.3, -27.0], "spread": [10.1, 8.2, 6.9]}}}, "fastest_reaction_by_r²SCAN+rVV10_at_250_C": {"equation": "Mo(MeCp)(CO)₂(NO) → O* + C₈H₇MoNO₂*", "doubts": ["Some of these results are doubtful; see the notes after them."], "sort": "scission of its N–O bond", "lengths_at_its_top_Å": {"N–O, parting": 1.6}, "bader_charge_of_the_gas's_atoms_at_its_end_e": -3.93, "barrier_eV": {"r²SCAN+rVV10": 0.05, "rev-vdW-DF2": 0.0, "optB88-vdW": -0.01, "spread": "0.06 eV"}, "reaction_energy_eV": {"r²SCAN+rVV10": -10.72, "rev-vdW-DF2": -9.84, "optB88-vdW": -9.71, "spread": "1.01 eV (9%)"}, "vibrations": "calculated", "log10_prefactor_per_second_at_250_C": 13.2, "notes_on_the_results": {"doubts": ["Its reaction energy is that of a lower form of the product, to which no way was calculated."]}}, "log10_rate_of_the_fastest_reaction_per_site_per_second": {"r²SCAN+rVV10": [4.2, 4.2, 4.1], "rev-vdW-DF2": [4.2, 4.2, 4.1], "optB88-vdW": [4.2, 4.2, 4.1], "spread": [0.0, 0.0, 0.0]}, "other_reactions": [{"equation": "Mo(MeCp)(CO)₂(NO) → Mo(MeCp)(CO)₂* + NO*", "doubts": ["Some of these results are doubtful; see the notes after them."], "r²SCAN+rVV10": {"reaction_energy_eV": -6.86}, "notes_on_the_results": {"doubts": ["Its reaction energy is that of a lower form of the product, to which no way was calculated."]}}], "notes_on_the_results": {"doubts": ["The bound molecule has a bond far longer than in the gas (N–O, by 24%), so it's only loosely called whole."]}}, "SiO₂": {"cell": "1.45 nm², 101 atoms before the gas, 1×1 k-points and 540 eV", "doubts": ["Some of these results are doubtful; see the notes after them."], "whole_molecule": {"held_by": "2 hydrogen bonds between its O and the face's H", "shortest_distances_Å": {"its O to the face's H": 1.76}, "its_most_stretched_bond": "N–O, by 3%", "bader_charge_of_the_bound_molecule_e": 0.03, "binding_energy_eV": {"r²SCAN+rVV10": -1.17, "rev-vdW-DF2": -1.04, "optB88-vdW": -1.4, "HSE06-D3(BJ)": -1.32, "ωB97M-V": -1.34, "spread": "0.36 eV (31%)"}, "vibrations": "calculated", "desorption": {"log10_prefactor_per_second_at_250_C": 19.3, "log10_rate_constant_per_second": {"r²SCAN+rVV10": [6.5, 9.0, 10.6], "rev-vdW-DF2": [8.1, 10.2, 11.7], "optB88-vdW": [3.7, 6.7, 8.7], "HSE06-D3(BJ)": [4.7, 7.5, 9.4], "ωB97M-V": [4.5, 7.3, 9.2], "spread": [4.4, 3.5, 3.0]}}}, "fastest_reaction_by_r²SCAN+rVV10_at_250_C": {"equation": "O–H* + Mo(MeCp)(CO)₂(NO) → O–Mo(CO)₂(NO)* + MeCpH", "sort": "exchange of its MeCp with the face's O–H", "lengths_at_its_top_Å": {"O–H, parting": 0.98, "H–C, forming": 1.93, "Mo–O, forming": 2.52}, "barrier_eV": {"r²SCAN+rVV10": 1.79, "rev-vdW-DF2": 1.82, "optB88-vdW": 1.83, "HSE06-D3(BJ)": 1.87, "ωB97M-V": 2.08, "spread": "0.29 eV (16%)"}, "reaction_energy_with_the_by_product_in_the_gas_eV": {"r²SCAN+rVV10": 0.56, "rev-vdW-DF2": 0.67, "optB88-vdW": 0.36, "HSE06-D3(BJ)": 0.55, "ωB97M-V": 0.63, "spread": "0.31 eV (55%)"}, "desorption_barrier_of_the_by_product_eV": {"r²SCAN+rVV10": 1.0, "rev-vdW-DF2": 0.9, "optB88-vdW": 1.02, "HSE06-D3(BJ)": 0.94, "ωB97M-V": 1.04, "spread": "0.14 eV (14%)"}, "vibrations": "calculated", "log10_prefactor_per_second_at_250_C": 14.2}, "log10_rate_of_the_fastest_reaction_per_site_per_second": {"r²SCAN+rVV10": [-9.2, -7.7, -6.6], "rev-vdW-DF2": [-11.1, -9.2, -7.9], "optB88-vdW": [-7.5, -5.8, -5.0], "HSE06-D3(BJ)": [-8.4, -6.9, -6.0], "ωB97M-V": [-8.6, -7.2, -6.3], "spread": [3.6, 3.4, 2.9]}, "other_reactions": [{"equation": "Mo(MeCp)(CO)₂(NO) → Mo(MeCp)(CO)(NO)* + CO", "doubts": ["Some of these results are doubtful; see the notes after them."], "r²SCAN+rVV10": {"reaction_energy_with_the_by_product_in_the_gas_eV": 0.7}, "notes_on_the_results": {"doubts": ["Another proposed path, which might be lower, came to nothing in DFT."]}}], "notes_on_the_results": {"doubts": ["D3's coefficients for Mo switch near these structures, by a step of about 0.09 eV for each such atom, so HSE06-D3(BJ)'s values are less sure."]}}}, "co_reactant_on_the_clean_surface": {"Mo(110)": {"cell": "1.12 nm², 64 atoms before the gas, 3×3 k-points and 510 eV", "whole_molecule": {"held_by": "2 bonds between its H and the face's Mo", "shortest_distances_Å": {"its H to the face's Mo": 1.88}, "its_most_stretched_bond": "H–H, by 17%", "bader_charge_of_the_bound_molecule_e": -0.17, "binding_energy_eV": {"r²SCAN+rVV10": -0.5, "rev-vdW-DF2": -0.4, "optB88-vdW": -0.35, "spread": "0.15 eV (30%)"}, "vibrations": "calculated", "desorption": {"log10_prefactor_per_second_at_250_C": 14.5, "log10_rate_constant_per_second": {"r²SCAN+rVV10": [9.2, 10.2, 10.9], "rev-vdW-DF2": [10.3, 11.1, 11.7], "optB88-vdW": [10.9, 11.6, 12.1], "spread": [1.7, 1.4, 1.2]}}}, "fastest_reaction_by_r²SCAN+rVV10_at_250_C": {"equation": "H₂ → H* + H*", "sort": "scission of its H–H bond", "lengths_at_its_top_Å": {"H–H, parting": 1.06}, "bader_charge_of_the_gas's_atoms_at_its_end_e": -0.98, "barrier_eV": {"r²SCAN+rVV10": 0.05, "rev-vdW-DF2": 0.07, "optB88-vdW": 0.08, "spread": "0.03 eV"}, "top_eV": {"r²SCAN+rVV10": -0.45, "rev-vdW-DF2": -0.34, "optB88-vdW": -0.27, "spread": "0.18 eV (40%)"}, "reaction_energy_eV": {"r²SCAN+rVV10": -1.62, "rev-vdW-DF2": -1.41, "optB88-vdW": -1.33, "spread": "0.29 eV (18%)"}, "vibrations": "calculated"}, "log10_rate_of_the_fastest_reaction_per_site_per_second": {"r²SCAN+rVV10": [6.3, 6.2, 6.2], "rev-vdW-DF2": [6.3, 6.2, 6.1], "optB88-vdW": [6.2, 6.2, 6.1], "spread": [0.1, 0.0, 0.1]}}}, "co_reactant_on_what_the_precursor_leaves_at_250_C": {"SiO₂": {"the_fragment": "It's the product of O–H* + Mo(MeCp)(CO)₂(NO) → O–Mo(CO)₂(NO)* + MeCpH. The fragment is taken as given. By r²SCAN+rVV10 at 250 °C and 10 Pa it forms at 10^-7.7 s⁻¹ for each site. An atom that is called the face's may be the fragment's.", "cell": "1.45 nm², 107 atoms before the gas, 1×1 k-points and 540 eV", "whole_molecule": {"held_by": "no bond or hydrogen bond, going by distances", "shortest_distances_Å": {"its H to the face's Mo": 2.08}, "its_most_stretched_bond": "H–H, by 4%", "bader_charge_of_the_bound_molecule_e": 0.01, "binding_energy_eV": {"r²SCAN+rVV10": -0.31, "rev-vdW-DF2": -0.26, "optB88-vdW": -0.26, "HSE06-D3(BJ)": -0.32, "ωB97M-V": -0.34, "spread": "0.08 eV (26%)"}, "vibrations": "calculated", "desorption": {"log10_prefactor_per_second_at_250_C": 14.9, "log10_rate_constant_per_second": {"r²SCAN+rVV10": [12.5, 12.9, "at once"], "rev-vdW-DF2": ["at once", "at once", "at once"], "optB88-vdW": ["at once", "at once", "at once"], "HSE06-D3(BJ)": [12.4, 12.9, "at once"], "ωB97M-V": [12.1, 12.6, 13.0]}}}, "fastest_reaction_by_r²SCAN+rVV10_at_250_C": {"equation": "Mo(CO)₂(NO)* + H₂ → Mo(CO)(NO)(H₂)* + CO", "doubts": ["Some of these results are doubtful; see the notes after them."], "sort": "displacement of the fragment's CO", "lengths_at_its_top_Å": {"Mo–C, parting": 3.67, "Mo–H, forming": 1.73}, "barrier_eV": {"r²SCAN+rVV10": 1.64, "rev-vdW-DF2": 1.67, "optB88-vdW": 1.64, "HSE06-D3(BJ)": 1.52, "ωB97M-V": 1.22, "spread": "0.45 eV (27%)"}, "top_eV": {"r²SCAN+rVV10": 1.33, "rev-vdW-DF2": 1.42, "optB88-vdW": 1.38, "HSE06-D3(BJ)": 1.2, "ωB97M-V": 0.88, "spread": "0.54 eV (41%)"}, "reaction_energy_with_the_by_product_in_the_gas_eV": {"r²SCAN+rVV10": 1.46, "rev-vdW-DF2": 1.47, "optB88-vdW": 1.54, "HSE06-D3(BJ)": 1.33, "ωB97M-V": 1.03, "spread": "0.51 eV (35%)"}, "desorption_barrier_of_the_by_product_eV": {"r²SCAN+rVV10": 0.33, "rev-vdW-DF2": 0.28, "optB88-vdW": 0.38, "HSE06-D3(BJ)": 0.2, "ωB97M-V": 0.29, "spread": "0.18 eV (55%)"}, "vibrations": "calculated", "log10_prefactor_per_second_at_250_C": 13.2, "notes_on_the_results": {"doubts": ["Its saddle is very loose, or another motion's."]}}, "log10_rate_of_the_fastest_reaction_per_site_per_second": {"r²SCAN+rVV10": [-12.1, -8.9, -6.8], "rev-vdW-DF2": [-13.1, -9.7, -7.5], "optB88-vdW": [-12.6, -9.4, -7.2], "HSE06-D3(BJ)": [-10.6, -7.7, -5.8], "ωB97M-V": [-6.7, -4.6, -3.2], "spread": [6.4, 5.1, 4.3]}, "other_reactions": [{"equation": "Mo(CO)₂(NO)* + H₂ → MoH(CO)₂(NO)* + H*, with that H on an atom that held the fragment", "r²SCAN+rVV10": {"top_eV": 0.67, "reaction_energy_eV": 0.55}, "notes_on_the_results": {"doubts": ["At 250 °C its product mostly falls back."]}}]}}, "comparison": {"about": "These are calculated steps on ideal slabs, and no forecast of whether or where a film grows, even where the methods agree. A rule that we built on such steps called 22 of 50 published cases of selective deposition rightly (44%), where always saying “no selectivity” gets 25. What follows comes from the same states as the rates above. The precursor's uptake is how often an empty site gains it for at least a second. Where the bound molecule stays that long, every collision is assumed to count, less any that a calculated saddle before that state turns back. Otherwise it's the collisions times the chance of its likeliest reaction that leaves its central atom there. It has a range where a product can fall back or carry that atom off, or where the whole molecule, if it ignored its neighbours, would fill most sites but leaves within a second, as the further step that uses that state up takes a second or no time. Where r²SCAN+rVV10 has a by-product leave within that second, its calculated exit is the further step, and gives no range.", "log10_of_the_precursor's_uptake_on_Mo(110)_over_that_on_SiO₂": {"r²SCAN+rVV10": [13.4, 11.8, 10.7], "rev-vdW-DF2": [15.3, 13.4, 12.0], "optB88-vdW": ["0.0 to 11.1", 9.9, 9.1], "spread": [15.3, 3.5, 2.9]}, "at_250_C": "By r²SCAN+rVV10, on Mo(110) the precursor binds by 6.8 eV and stays, and is assumed to be taken up at every collision, which is an upper limit, as any barrier on its way in is left out. On Mo(110) its bound state already has a bond far longer than in the gas, and so is partly reacted. On SiO₂ the precursor is taken up by reacting (O–H* + Mo(MeCp)(CO)₂(NO) → O–Mo(CO)₂(NO)* + MeCpH), at about 10^-8 s⁻¹. Its calculated uptake is at least tenfold faster on Mo(110) by all 3 methods."}, "run_times": {"about": "Measured hours of all the calculations that this pair draws on, most of which other records share. A card is a GPU.", "programs": ["dft", "dft", "PET-MAD-S 1.6.0", "simple-dftd3 1.7"], "r²SCAN+rVV10": {"core_hours": 820.82}, "rev-vdW-DF2": {"core_hours": 38.05}, "optB88-vdW": {"core_hours": 66.67}, "HSE06-D3(BJ)": {"core_hours": 53.0, "card_hours": 0.01}, "ωB97M-V": {"core_hours": 202.15, "card_hours": 0.01}, "searches, and other runs": {"core_hours": 205.01, "card_hours": 0.1}}}